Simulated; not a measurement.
{"formula": "Ba3Ga2Al2", "space_group": "Immm", "property": "Bader charges", "method": {"name": "r²SCAN, with Bader's analysis of the density", "program": "our DFT code", "known_error": "In our tests on over 100 crystals, our DFT code's and VASP's mean charges of an element differed by 0.01 e in the median, and by about 0.3 e at most, in perchlorates, where our DFT code's match a calculation with all the electrons."}, "notes": ["Sites are numbered by element in the order of the structure's list, and are given only where an element's atoms differ by 0.05 e or more.", "A Bader charge is not an oxidation state: in a salt it's usually smaller, and in an alloy it also counts how the atoms share the space.", "Our own script averages the atoms' charges, and gives any maximum of the density on a bond between two like atoms of a non-metal or metalloid to those atoms.", "Electrons between the atoms, as in an electride, count as an atom's unless the density has a maximum there."], "caution": "The crystal's structure or ground state is in some doubt; see the notes after the results.", "values": {"mean_charges_e": {"Ba": 1.14, "Ga": -1.76, "Al": 0.05}, "charges_of_unlike_sites_e": {"Ba1": 1.2, "Ba2": 1.11}, "mean_basin_volumes_Å3": {"Ba": 33.2, "Ga": 42.9, "Al": 25.6}}, "structure": {"cell": {"a": 4.502, "b": 5.2, "c": 20.196}, "sites": [["Ba", "2a", 0, 0, 0], ["Ba", "4j", 0.5, 0, 0.1842], ["Ga", "4j", 0.5, 0, 0.37], ["Al", "4i", 0, 0, 0.4331]], "relaxed_in": "r²SCAN", "starting_structure": "a calculated one from the Alexandria database"}, "ground_state": {"method": "r²SCAN", "program": "our DFT code", "energy_above_hull_meV_per_atom": 51, "magnetic_order": "ferromagnetic", "kind_of_order_is_decided_in_this_method": false}, "notes_on_the_results": {"notes": ["The remaining notes are on the crystal's structure and ground state.", "The magnetic order is undecided, since no order with opposed spins was tried. DFT often gives a metal weak moments that the real one lacks, so this one's may not be real."]}, "run_times": {"this_property": ["Our DFT code, r²SCAN single point with Bader charges (7 atoms, 392 k-points, spin-polarised): 33 s on 16 vCPUs (AMD EPYC)."]}}